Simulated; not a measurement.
{"formula": "ThAs", "space_group": "Fm-3m", "property": "surface energy and work function", "of": {"face": "(1 1 0)", "termination": "half a plane of ThAs, with ThAs at 2.12 Å beneath it as cut"}, "method": {"name": "r²SCAN+rVV10 on a slab", "program": "dft", "known_error": "In our r²SCAN tests, work functions were 0.2 eV too low on average and up to 0.7 (37 faces of 16 crystals), and five elements' mean surface energies within 21% of measurement; compounds' are untested."}, "notes": ["The surface stress is rough: in our test on one face of a metal, it went from 0.8 to 1.9 N/m with the mesh and the thickness.", "The cut leaves half of one plane on each side, and a face that ends in a whole plane can have very different values.", "The cut breaks 15.8 Th–As (3.00 Å) bonds per nm², for the two new faces together.", "The slab is bare and stoichiometric. A learned potential (PET-OMat) chose its cut and starting positions, from which r²SCAN+rVV10 relaxed it. A reconstruction may have been missed, and no other thickness was tried.", "The values leave out spin–orbit coupling."], "structure": {"cell": {"a": 5.992}, "sites": [["Th", "4a", 0, 0, 0], ["As", "4b", 0.5, 0.5, 0.5]], "relaxed_in": "r²SCAN+rVV10", "starting_structure": "a measured one from the Crystallography Open Database", "slab": {"atoms": 28, "thickness_A": 14.8, "surface_cell": {"a": 5.99, "b": 8.47, "gamma": 90.0}}}, "values": {"surface_energy_J_per_m2": 1.53, "work_function_eV": 2.99, "tensile_surface_stress_averaged_over_directions_N_per_m": 1.2, "outer_atoms_move_out_from_slab_middle_A": {"Th": -0.31, "As": 0.04}}, "ground_state": {"method": "r²SCAN+rVV10", "program": "dft", "energy_above_hull_meV_per_atom": 0, "magnetic_order": "none"}, "notes_on_the_results": {"notes": ["Another cut of this face gives 1.7 J/m²."]}, "run_times": {"this_property": ["The learned potential PET-OMat, first guess at the structure, which DFT may not use (2 atoms): 7 s on 4 vCPUs (Intel Xeon).", "The learned potential PET-OMat, screening and relaxations of candidate slabs, 3 runs (at most 112 atoms): from 20 s (1 face) to 29 s (7 faces) on 16 vCPUs (AMD EPYC), summing to 69 s.", "r²SCAN+rVV10 relaxation in a fixed cell, 6 runs (cell with vacuum): from 10 s (8 atoms, 81 k-points, 4 steps) to 64 s (28 atoms, 35 k-points, 5 steps) on 16 vCPUs (AMD EPYC), summing to 2.6 min.", "r²SCAN+rVV10 single point, 7 runs: from 20 s (2 atoms, 3,211 k-points) to 83 s (4 atoms, 1,976 k-points) on 4 vCPUs (AMD EPYC), summing to 4.9 min.", "r²SCAN+rVV10 single point, 4 runs (cell with vacuum): from 20 s (14 atoms, 130 k-points) to 49 s (28 atoms, 70 k-points) on 16 vCPUs (AMD EPYC), summing to 2.4 min.", "Together these used 2.0 vCPU-hours.", "These runs were for 6 cuts of its faces together."]}}